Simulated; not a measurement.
{"formula": "HgZn3S4", "space_group": "Pmn2_1", "property": "surface energy and band edges", "of": {"face": "(0 1 0)", "termination": "HgZnS, with S at 0.17 Å beneath it as cut"}, "method": {"name": "r²SCAN on a slab, with HSE06 for the band edges that are marked so", "program": "dft", "known_error": "In our tests on ten faces, ionisation energies were on average 0.4 eV off in HSE06 and 0.8 in r²SCAN, and up to 1.1 and 1.7 too low (MgO), and seven faces' affinities 0.3 and 0.4 eV off on average, and up to 0.9 and 1.2; the surface energy is untested."}, "notes": ["The cut breaks 4.0 Hg–S (2.56 Å) and 4.0 Zn–S (2.34 Å) bonds per nm², for the two new faces together.", "The slab is bare and stoichiometric. A learned potential (PET-OMat) chose its cut and starting positions, from which r²SCAN relaxed it, with its middle held. A reconstruction may have been missed.", "The values leave out spin–orbit coupling.", "The remaining notes are on the crystal's structure and ground state.", "The gap in r²SCAN is typically 20 to 30% too narrow, by our tests."], "values": {"surface_energy_J_per_m2": 0.38, "ionisation_energy_eV": 6.13, "electron_affinity_eV": 4.38, "ionisation_energy_hse06_eV": 6.55, "electron_affinity_hse06_eV": 4.13, "gap_at_face_eV": 1.75, "tensile_surface_stress_averaged_over_directions_N_per_m": 0.1, "outer_atoms_move_out_from_slab_middle_A": {"Zn": -0.56, "Hg": -0.48, "S": 0.13}}, "structure": {"cell": {"a": 7.788, "b": 6.739, "c": 6.4}, "sites": [["Hg", "2a", 0, 0.1646, 0], ["Zn", "2a", 0, 0.8254, 0.495], ["Zn", "4b", 0.2494, 0.3358, 0.4933], ["S", "2a", 0, 0.1605, 0.3981], ["S", "2a", 0, 0.8086, 0.86], ["S", "4b", 0.2352, 0.657, 0.3584]], "relaxed_in": "r²SCAN", "starting_structure": "a calculated one from the Alexandria database", "slab": {"atoms": 48, "thickness_A": 20.2, "surface_cell": {"a": 6.4, "b": 7.79, "gamma": 90.0}}}, "ground_state": {"method": "r²SCAN", "program": "dft", "energy_above_hull_meV_per_atom": 16, "magnetic_order": "none"}, "notes_on_the_results": {"notes": ["Another cut of this face gives 0.46 J/m²."]}, "run_times": {"this_property": ["The learned potential PET-OMat, first guess at the structure, which DFT may not use (16 atoms): 10 s on 4 vCPUs (Intel Xeon).", "The learned potential PET-OMat, screening and relaxations of candidate slabs, 3 runs (at most 128 atoms): from 61 s (1 face) to 4.8 min (13 faces) on 16 vCPUs (AMD EPYC), summing to 6.8 min.", "r²SCAN relaxation in a fixed cell, 10 runs (cell with vacuum): from 18 s (32 atoms, 9 k-points, 4 steps) to 44 s (48 atoms, 9 k-points, 4 steps) on 16 vCPUs, summing to 5.5 min.", "r²SCAN single point, 13 runs: from 11 s (16 atoms, 48 k-points) to 2.0 min (32 atoms, 8 k-points, cell with vacuum) on 4 vCPUs, summing to 9.2 min.", "r²SCAN single point, 6 runs (48 atoms, cell with vacuum): from 29 s to 39 s (both of those: 12 k-points) on 16 vCPUs (AMD EPYC), summing to 3.3 min.", "r²SCAN single point with band energies, 5 runs (48 atoms, cell with vacuum): from 41 s (8 k-points, bands at 14 k-points) to 76 s (12 k-points, bands at 20 k-points) on 16 vCPUs (AMD EPYC), summing to 5.0 min.", "r²SCAN single point with band energies, 2 runs (16 atoms, bands at 1 k-point): 10 s (24 k-points) and 13 s (36 k-points) on 4 vCPUs (AMD EPYC).", "HSE06 single point (16 atoms, 36 k-points): 17 s on 16 vCPUs (AMD EPYC).", "HSE06 single point, 5 runs (32 atoms, 4 k-points, cell with vacuum): 6.0 to 10 min each on 16 vCPUs (AMD EPYC), summing to 38 min.", "Together these used 16 vCPU-hours.", "These runs were for 5 cuts of its faces together."]}}